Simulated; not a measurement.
{"formula": "YSc3Ga2", "space_group": "Pmc2_1", "property": "plasma frequency and Fermi velocity", "method": {"name": "r²SCAN", "program": "The DFT code and BoltzTraP2 26.3.1", "known_error": "In our tests on 28 metals, its plasma frequencies missed the measured ones by 13% in the median and were mostly too high, most of all in the magnets Fe and FeSn, at 1.7 and 2.6 times the measured."}, "notes": ["BoltzTraP2 interpolated the bands from 140 irreducible k-points. The sums over the Fermi surface are at 300 K, without spin–orbit coupling. The plasma frequency is Drude's, unscreened. All electrons are taken to have one mean free path λ, which isn't calculated. Correlations that make electrons heavier are left out.", "These are the figures of the magnetic order that is given, and can change much with that order.", "The remaining notes are on the crystal's structure and ground state.", "r²SCAN can give a metal moments that are too large, or that the real one lacks, and can choose the wrong order."], "caution": "The crystal's structure or ground state is in some doubt; see the notes after the results.", "values": {"plasma_frequency_eV": 2.02, "rms_fermi_velocity_1e5_m_per_s": 2.45, "resistivity_times_mean_free_path_1e-16_ohm_m2": 31.5, "lowest_plasma_frequency_eV": 1.56, "highest_plasma_frequency_eV": 2.68, "resistivity_times_mean_free_path_along_best_axis_1e-16_ohm_m2": 18.9, "resistivity_times_mean_free_path_along_worst_axis_1e-16_ohm_m2": 48.9, "spin_polarisation_of_current_percent": 36}, "structure": {"cell": {"a": 4.175, "b": 8.719, "c": 7.494}, "sites": [["Y", "2a", 0, 0.0844, 0], ["Sc", "2a", 0, 0.3205, 0.3928], ["Sc", "2b", 0.5, 0.1918, 0.6697], ["Sc", "2b", 0.5, 0.4201, 0.0616], ["Ga", "2a", 0, 0.384, 0.7695], ["Ga", "2b", 0.5, 0.1219, 0.2927]], "relaxed_in": "r²SCAN", "starting_structure": "a calculated one from the Alexandria database"}, "ground_state": {"method": "r²SCAN", "program": "dft", "energy_above_hull_meV_per_atom": 30, "magnetic_order": "ferromagnetic"}, "notes_on_the_results": {"notes": ["The plasma frequency is 2.68 eV along a, 1.63 along b and 1.56 along c, with a root mean square of 2.02.", "The resistivity times λ is 18.9 × 10⁻¹⁶ Ω m² along a, 45.9 along b and 48.9 along c, with a harmonic mean of 31.5.", "The mean plasma frequency is 1.67 eV for the majority spin and 1.14 eV for the minority spin, which add in squares. In these sums the two spins have 0.51 and 0.08 states per eV and atom, with root-mean-square velocities of 2.18 and 3.69 × 10⁵ m/s. With one relaxation time, the current's spin polarisation is 36%, in favour of the majority spin.", "The remaining notes are on the crystal's structure and ground state.", "The crystal's relaxation moved far from the starting structure."]}, "run_times": {"this_property": ["r²SCAN single point with band energies, 3 runs (12 atoms, 320 k-points, spin-polarised): from 45 s (bands at 140 k-points) to 2.0 min (bands at 320 k-points) on 16 vCPUs (Intel Xeon), summing to 4.5 min.", "BoltzTraP2, band interpolation and Boltzmann transport, 2 runs (12 atoms, 18 bands): 5 s (60 irreducible k-points) and 5 s (140 irreducible k-points) on 4 vCPUs (Intel Xeon).", "Together these used 73 vCPU-minutes."]}}